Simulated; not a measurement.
{"formula": "La2Pd6B", "space_group": "P-3m1", "property": "plasma frequency and Fermi velocity", "method": {"name": "r²SCAN", "program": "The DFT code and BoltzTraP2 26.3.1", "known_error": "In our tests on 28 metals, its plasma frequencies missed the measured ones by 13% in the median and were mostly too high, most of all in the magnets Fe and FeSn, at 1.7 and 2.6 times the measured."}, "notes": ["BoltzTraP2 interpolated the bands from 398 irreducible k-points. The sums over the Fermi surface are at 300 K, without spin–orbit coupling. The plasma frequency is Drude's, unscreened. All electrons are taken to have one mean free path λ, which isn't calculated. Correlations that make electrons heavier are left out."], "caution": "The crystal's structure or ground state is in some doubt; see the notes after the results.", "structure": {"cell": {"a": 5.863, "c": 5.362}, "sites": [["La", "2d", "1/3", "2/3", 0.2321], ["Pd", "6i", 0.1623, 0.8377, 0.7366], ["B", "1a", 0, 0, 0]], "relaxed_in": "r²SCAN", "starting_structure": "a calculated one from the Alexandria database"}, "values": {"plasma_frequency_eV": 3.34, "rms_fermi_velocity_1e5_m_per_s": 5.83, "resistivity_times_mean_free_path_1e-16_ohm_m2": 26.9, "lowest_plasma_frequency_eV": 3.1, "highest_plasma_frequency_eV": 3.78, "resistivity_times_mean_free_path_along_best_axis_1e-16_ohm_m2": 20.7, "resistivity_times_mean_free_path_along_worst_axis_1e-16_ohm_m2": 31.7}, "ground_state": {"method": "r²SCAN", "program": "dft", "energy_above_hull_meV_per_atom": 51, "magnetic_order": "none"}, "notes_on_the_results": {"notes": ["The plasma frequency is 3.10 eV in the ab plane and 3.78 along c, with a root mean square of 3.34. On their own k-mesh, these sums have 0.22 states per eV and atom at the Fermi level.", "The resistivity times λ is 31.7 × 10⁻¹⁶ Ω m² in the ab plane and 20.7 along c, with a harmonic mean of 26.9.", "The remaining notes are on the crystal's structure and ground state.", "Another structure of this formula, one from Alexandria in space group R-3m, lies 42 meV per atom below the crystal."]}, "run_times": {"this_property": ["r²SCAN single point with band energies (9 atoms, 384 k-points, bands at 70 k-points): 15 s on 4 vCPUs (AMD EPYC).", "r²SCAN single point with band energies, 4 runs (9 atoms, 384 k-points): from 10 s (bands at 320 k-points) to 45 s (bands at 398 k-points) on 16 vCPUs, summing to 94 s.", "BoltzTraP2, band interpolation and Boltzmann transport, 3 runs (9 atoms, 5 bands): from 6 s (70 irreducible k-points) to 8 s (162 irreducible k-points) on 4 vCPUs (AMD EPYC), summing to 21 s.", "Together these used 27 vCPU-minutes."]}}